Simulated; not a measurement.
{"film": "Ni", "face": "Ni(111)", "precursor": "Ni(CH2CHCH2)2", "co_reactants": ["NH3", "H2"], "about": "A calculated cycle of thermal atomic layer deposition (ALD), in growth on one face of the film itself, so it says nothing of nucleation on another material. Its values are calculated, and use a measurement only where they say so. The precursor and the process may never have been tried, and volatility wasn't calculated. * marks an adsorbed species, (g) a gas and (s) a solid. Formulas show which atoms are joined, and no multiple bonds.", "caveat": "In rev-vdW-DF2's tests of this slab with Cl, CO and an adatom, a finer k-mesh than the energies' moved an energy of adsorption by up to 0.01 eV (0.8%), a wider cell (where the site was the same) by 0.007 eV (0.4%), and more held layers by 0.01 eV (0.6%), where the percentages are of those energies' mean size. r²SCAN+rVV10 makes the clean slab a stronger magnet than rev-vdW-DF2 does (0.81 μB an atom against 0.65), and can stand apart on it: counted from CH₄ and H₂, it puts a C atom 0.48 eV higher, against at most 0.13 on the pure metals without spin.", "series": ["Thermal ALD on Ni(111) with NH3 and then H2, in which the metal's precursor changes", "Thermal ALD on Ni(111) from Ni(CH2CHCH2)2, in which the co-reactant changes", "Thermal ALD from Ni(CH2CHCH2)2 and NH3 and then H2, in which the film or its face changes"], "conditions": "Ni(CH2CHCH2)2 at 10 Pa for 2 s, then NH3 at 100 Pa for 10 s, then H2 at 100 Pa for 10 s, each followed by 5 s in vacuum.", "method": {"slab": "The slab was cut from the crystal at rev-vdW-DF2's lattice (a = 3.497 Å), and is 6.1 Å thick, with its lowest 50% of atoms held. It's a magnet in rev-vdW-DF2, with up to 0.7 μB on an atom, and the learned potentials that proposed its structures take no spin.", "dft": "Plane-wave PAW DFT in our DFT code. Each adsorbed fragment and each step was calculated alone on a slab about 11 to 14 Å wide. Learned potentials proposed poses and paths, and rev-vdW-DF2 gave the structures and the adsorbates' harmonic vibrations. r²SCAN+rVV10, optB88-vdW and RPBE are single points on those. optB88-vdW is close kin to rev-vdW-DF2, so their agreement shows little. RPBE has no dispersion, and can leave a molecule unbound on those structures, which acts as a false barrier to its landing, so its kinetics means little for bulky precursors.", "network": "The steps were listed by rule: the loss of each ligand, the scissions of small fragments, chosen transfers of H and of ligands, and the ways to volatile products. A step outside that list may be faster. A metal complex or silane that any of our cycles doses is taken only in the pose in which it lands, even where a step makes it on the face. Some have a form that is lower by 0.2 to about 2 eV, so such a step can be far too slow. A larger ligand breaks down only by the one or two routes that a rough search with the learned potential PET-MAD found easiest, and takes H in one order. That choice matters: for one Ru precursor, adding other cycles' carbon fragments cut the growth 7 to 600 times, and the precursor's own deposition thousands of times.", "rates": "Harmonic transition-state theory, on the adsorbates' own modes less a saddle's lowest, with those under 50 cm⁻¹ raised to that, and ideal gases with their full entropy. There's no tunnelling, and equivalent paths count once. Diffusion and a molecule's landing in its adsorbed state are assumed to have no barrier. An atom joins or leaves a solid, with no barrier, as a bare adatom. On a flat face a lone one usually lies well above the solid, so the last ligand may leave more easily at a real step or island. A metal atom can also do so with one of the face's O, as at a kink, and in a further run with one halogen. Either can give etching, which may or may not be real. Where DFT's layers of a compound film's own elements, or of Al or Zn, gather into islands, atoms also pass straight between those and the solids, which can speed etching as well as growth, though a step's values are a lone adatom's. Other atoms first have to leave theirs.", "simulation": "Our own mean-field rate equations, with 15 sites a nm² and nothing fitted to measurements, ran from the clean face for up to 100 cycles. Residues can go on building up for thousands, so even a growth that isn't marked as still changing may later fall, or stop. By-products never return, one with a metal, Si or B but no C or H leaves no faster than its vapour pressure in that functional allows (where it isn't also a reactant, and the calculated solids and 100 Pa of O2 can make it up; RPBE's is often many powers of ten above the others', and can give false etching), and the face keeps its structure. In a cycle, residues stay on top and block the face, and a solid that their chemical potentials favour is only noted. The precursor was also run by itself, on the steps that all its cycles on this face share, and once more with its metal's carbides, nitrides, oxides and phosphides free to grow and one atomic layer of the film within reach. Any carbon of its own can also become graphite, with no barrier, in a third such run, and in no other. In those three its own O, and its N except on a nitride, are crowded as its other fragments are. No other solid has a surface of its own, so the model can miss the growth of an oxide that ends a real window. The cycles ended sooner only where they repeated exactly, or were very slow to integrate. Any others are marked as still changing if their deposit varied by over 5% plus 0.005 atoms a nm² in the last 30, unless they swing. A swing's mean can depend on the time steps. Bare foreign adatoms that are under 1e-20 a site name no solid, unless the face also holds islands of them, or bare carbon chains.", "crowding": "A fragment's binding weakens as in DFT's layers of it, or of one with the same two or more atoms other than H, and steeply beyond the densest, which a small cell can make too sharp for a large ligand. Any other, and NH3, is raised by the layer's spreading pressure times its van der Waals footprint, and if it's volatile by at most its binding. Any attraction in DFT's layers is left out, unless single atoms gather into islands. A gas with a calculated vapour pressure counts as volatile above 1e-4 Pa, a sharp switch that can itself start or stop the growth. Only this cycle's own layers lend their curves, so another cycle on this face may crowd the same fragment differently. A molecule that may lie on top of the layer takes almost no room, so one that evaporates slowly can pile up past a layer. A metal complex's saddle is raised as its reactants are, and any other by the mean of its two sides. There are no hydrogen bonds between unlike species, so NH3 and H2O are hindered too much. In 5678 of our rev-vdW-DF2 calculations of a fragment or a saddle in a layer of another, made after this rule was chosen, the mean rise was 0.52 eV, and 0.80 eV by this rule, whose mean error was 0.50 eV (77% of the rises' mean size). 40% of those layers were of O, CO, Cl or F, and 75% on pure metals. A full layer can jam, since a step's products need their whole size in it, which can give a false lack of growth. Growth can be very sensitive to those sizes: making one residue 7% smaller cut one cycle's a hundredfold, and giving fragments that differ only in H their own sizes, in place of one, moved some onsets by over 200 K, in several functionals alike. The model also assumes that H crowds only H, that bare metal atoms crowd only each other, that a co-reactant's own O, N, halogen, Si, B, Al or Zn species crowd only each other (but for O beside a halide or oxide precursor), and that all the rest crowd each other. In DFT's layers those groups do crowd each other. The assumption stands in for a real layer's defects and for reactions on top of it, so the groups' amounts can add up to more than a real face holds. One further run has a single group. Where a layer was calculated in two cells, and its lone fragment binds more strongly in the wider one than in the narrower, that gain is left out, as is any smaller repulsion."}, "checks_against_measurements": ["This model missed our pass mark against published processes (70% of each outcome right, and temperatures within 50 K, better than guessing their median and 75% in order). So did an earlier version, whose cases guided its changes. It ran at its own doses, on flat faces, and is fitted to no case, but wasn't built blind to any. Growth counted, self-limited or not, at any temperature that the paper tried, unless one foreign solid stayed favoured. The figures are rev-vdW-DF2's. Its new cases are too few for a pass. Of 6 processes that grew the metal, it grew it in 3, but all of those are just old cases with one more dose. In 6 that grew an oxide or a nitride, it grew no metal, but nothing else either. For 7 precursors, its temperatures of decomposition were a mean 219 K from the published ones (42% of the absolute temperature; +162 K with its sign), or 120 K (23%; +40 K) if their carbon can become graphite, against 85 K for guessing their median. Many of the published ones are only upper bounds, and one is disputed. On the old cases, which are no test of the changes, it grew the metal in 19 of the 24 that did (RPBE in 4, and rev-vdW-DF2 in 2 if every adsorbate crowds every other), and wrongly in 3 of the 11 that didn't. It was off by 78 K (16%; +58 K) in 18 lowest reported temperatures of growth, against 47 K for guessing, and by 267 K (50%; +255 K) in 8 of decomposition, or 126 K (24%; +37 K) with graphite, against 86 K. Temperatures outside 50 to 650 °C count as those ends, and without graphite 9 of the 15 precursors didn't decompose below 650 °C. Most of the processes that grew the metal burn the ligands of Ru, Rh or Ir, and none confirms the model's growth from a chloride, or of a silicide or an aluminide.", "The model also missed our pass mark on published processes for Co, Cu, Ni, Pt, W and four nitrides, with no silicide or aluminide among them. They were listed beforehand, but the model was then changed after runs on closely related cycles, and a few weren't calculated. In rev-vdW-DF2 it grew the metal in 13 of 15 that did (7 if every adsorbate crowds every other, and 4 in RPBE), though two of those were only a Cu precursor's own decomposition. The count stayed at 13 until more of nitrogen's steps were added, which made it 14, but that came after these results had been seen, so the gain is no test. It grew the metal in just 2 of 12 more that had been set aside as poorer tests. It grew a conducting nitride in 2 of 10 that did, and only from 450 °C. Of 28 that gave an oxide, another nitride or nothing, it wrongly grew the conductor in 11 (4 with that crowding), and nothing in 14. With O₂ or O₃ as the only co-reactant, all 12 processes of Co, Cu, Ni and W really gave oxides, but it gave the metal in 7. It was off by a mean 122 K (23% of the absolute temperature; +89 K with its sign) in 11 lowest reported temperatures of growth, most of all on the nitrides, against 79 K for guessing their median. In 11 temperatures of decomposition, many only bounds and none on Cu or Ni, it was off by 264 K (51%; +264 K), or 135 K (26%; +84 K) with graphite, against 66 K. Those figures count as 650 °C the 2 that didn't grow below that, and the 7 that didn't decompose (1 with graphite).", "Against the tabulated enthalpies of 26 whole reactions of 12 precursors (halides, carbonyls and RuO₄), for each molecule of precursor, the mean absolute error was 1.57 eV (47% of the mean size) in rev-vdW-DF2, 1.59 (47%) in r²SCAN+rVV10, 1.94 (57%) in optB88-vdW and 1.76 (52%) in RPBE. Every one was too far uphill in every method, so the methods' spread doesn't show this error. VASP repeated three of them in all but RPBE, and was a further 0.05 to 0.36 eV uphill (2% to 13% of the error). In rev-vdW-DF2, 93 differences between them of over 0.3 eV (5.1 on average) were 15% off, and 95% had the right sign. So rev-vdW-DF2 missed our pass mark (0.5 eV and 15%). For 3 that burn two precursors' ligands, the mean absolute error was 5.53 eV (8.9% of the mean size) in rev-vdW-DF2, 4.46 (7.1%) in r²SCAN+rVV10, 5.67 (9.1%) in optB88-vdW and 4.88 (7.8%) in RPBE. So rev-vdW-DF2 missed our pass mark (the same).", "Against 15 barriers of small molecules on Ru, Rh, Ir and NiAl, derived from measurements (three are those of functionals that match molecular beams, one of them RPBE), the mean absolute error was 0.41 eV (46% of the mean size) in rev-vdW-DF2, 0.50 (55%) in r²SCAN+rVV10, 0.35 (39%) in optB88-vdW and 0.16 (18%) in RPBE. On average rev-vdW-DF2 put the 7 from the gas 0.56 eV (77%) too low, the 5 splittings on the surface 0.29 eV (31%) too low and the 3 recombinations 0.28 eV (22%) too high. In rev-vdW-DF2, 29 differences between them of over 0.2 eV (0.87 on average) were 58% off, and 86% had the right sign. So rev-vdW-DF2 missed our pass mark (0.2 eV and 25%, with differences under 50% off and 85% right in sign). RPBE met it. Trends between faces are barely tested. No measured case had a halogen, a precursor or a large ligand, or was on Mo or a silicide.", "Against 9 binding energies of H, O and small molecules on Ru, Rh and Ir, derived from measurements, the mean absolute error was 0.33 eV (29% of the mean size) in rev-vdW-DF2, 0.49 (43%) in r²SCAN+rVV10, 0.33 (29%) in optB88-vdW and 0.29 (25%) in RPBE. In rev-vdW-DF2, all of them were too strong. RPBE's error is mostly that of NH₃ and two alkanes, which it binds too weakly or not at all. In rev-vdW-DF2, 7 differences between them of over 0.2 eV (0.61 on average) were 25% off, and 100% had the right sign. So rev-vdW-DF2 missed our pass mark (0.2 eV and 25%, with differences under 50% off and 85% right in sign). Trends between faces are barely tested. No measured case had a halogen, a precursor or a large ligand, or was on Mo or a compound."], "this_network": {"fragments": 40, "steps": {"with a saddle": 61}, "layers": 12}, "how_steps_are_given": "Each functional's list is the reaction energy and the barrier (electronic, in eV), and log10 of the rate constant per second at 200, 300 and 400 °C. All are for the bare face, and count from reactants that lie apart, so crowding changes them. A rate is the constant times each reactant's coverage, and a landing's is for one site at its dose's pressure. The bonds and the prefactor are rev-vdW-DF2's, and the prefactor goes with the electronic barrier at 300 °C. The lists of fastest steps rank only scissions, chosen transfers and desorption, and not additions or most other reverse steps, which may be faster.", "cycle": {"simulation": "rev-vdW-DF2's at 200 °C", "outcome": "self-limited growth", "its last cycle's balance for each Ni atom, to two figures, without traces but with side reactions, which an endless supply of gas can make huge": "Ni(CH2CHCH2)2(g) + 4.2 H2(g) + 0.13 NH3(g) → Ni(s) + 0.63 C2H4(g) + 0.41 C2H2(g) + 0.062 N2(g) + 3.8 CH4(g)", "doubt": "For its gases to leave at 200 °C, the model's crowding has to weaken their binding: C2H2's by at least 1.1 eV. On a real face they may stay, or react in another way.", "route": "One closed route along that cycle's net flows, for one unit of Ni. Others run beside it, so its net reaction needn't be the balance. On balance this route takes up no NH3.", "net": {"reaction": "Ni(CH2CHCH2)2(g) + 7 H2(g) → Ni(s) + 6 CH4(g)", "electronic energy, and free energy at 200, 300 and 400 °C with each gas at 1 bar, in eV": {"rev-vdW-DF2": [-7.31, -5.28, -5.08, -4.85], "r²SCAN+rVV10": [-8.07, -6.04, -5.84, -5.61], "optB88-vdW": [-7.27, -5.24, -5.04, -4.81], "RPBE": [-7.76, -5.73, -5.53, -5.3]}, "agreement": "The functionals agree on the sign at 300 °C, where they differ by up to 0.80 eV, or 15% of its mean size.", "by_other_methods": {"about": "Enthalpy at 298 K, partly from measurement. The gases and the solid's free atoms are in each method, in Gaussians, with rev-vdW-DF2's vibrations. The atoms condense by their elements' measured enthalpies of sublimation (CRC Handbook, 2000), and a compound forms from its elements in rev-vdW-DF2. It has no spin–orbit coupling, whose lowering of a heavy atom would put deposition further downhill. No rate or simulation uses it. Against the tabulated enthalpies of 12 reductions of gaseous halides and oxides by H₂, the mean absolute error was 0.46 eV (20% of the mean size) in ωB97M-V, 0.55 (23%) in ωB97M(2) and 0.35 (15%) in CCSD(T). So ωB97M-V missed our pass mark (0.5 eV and 15%). On the 26 reactions by which the slabs' methods were checked, the mean absolute error was 0.72 eV (21% of the mean size) in ωB97M-V, 0.85 (25%) in ωB97M(2) and 0.32 (9.4%) in CCSD(T). On the 3 that burn ligands, the mean absolute error was 1.68 eV (2.7% of the mean size) in ωB97M-V, 1.68 (2.7%) in ωB97M(2) and 0.32 (2.1%) in CCSD(T) (on the 1 that gave a value). No scored case had Rh or Ir. The double hybrid ωB97M(2) can break down on Ni and Co complexes: it gives 4.0 eV for Ni(CO)4 → Ni + 4 CO, over twice CCSD(T)'s 1.9. No scored case had Co.", "enthalpy_at_25_°C_eV": {"CCSD(T)": -6.49, "ωB97M-V": -7.55, "ωB97M(2)": -5.78}}}, "doses": [{"dose": "Ni(CH2CHCH2)2", "sum": "Ni(CH2CHCH2)2(g) → Ni(s) + 7/2 H2(g) + 3 CHC*", "steps": [{"step": "Ni(CH2CHCH2)2(g) → Ni(CH2CHCH2)2*", "rev-vdW-DF2": [-2.07, 0.0, 3.8, 3.8, 3.8], "r²SCAN+rVV10": [-2.34, 0.0, 3.8, 3.8, 3.8], "optB88-vdW": [-1.94, 0.0, 3.8, 3.8, 3.8], "RPBE": [-0.03, 0.0, -0.3, -0.4, -0.4]}, {"step": "Ni(CH2CHCH2)2* → Ni(CH2CHCH2)* + CH2CHCH2*", "note": "Its top is the highest of several saddles.", "rev-vdW-DF2": [-0.16, 0.36, 9.3, 10.0, 10.5], "r²SCAN+rVV10": [-0.11, 0.38, 9.1, 9.8, 10.3], "optB88-vdW": [-0.21, 0.27, 10.2, 10.7, 11.1], "RPBE": [-0.51, 0.33, 9.6, 10.3, 10.7], "bonds_at_the_saddle": "Ni–C 3.30 Å", "log10_prefactor": 13.1}, {"step": "Ni(CH2CHCH2)* → Ni* + CH2CHCH2*", "rev-vdW-DF2": [0.11, 0.42, 7.8, 8.5, 9.0], "r²SCAN+rVV10": [-0.05, 0.32, 8.9, 9.4, 9.8], "optB88-vdW": [0.26, 0.46, 7.4, 8.1, 8.7], "RPBE": [0.72, 0.9, 2.7, 4.3, 5.4], "bonds_at_the_saddle": "Ni–C 2.65 Å", "log10_prefactor": 12.2}, {"step": "CH2CHCH2* → CH2CHCH* + H*", "times": "2", "rev-vdW-DF2": [0.0, 0.55, 8.3, 9.1, 9.7], "r²SCAN+rVV10": [0.01, 0.59, 7.9, 8.8, 9.4], "optB88-vdW": [0.04, 0.6, 7.8, 8.7, 9.4], "RPBE": [0.07, 0.62, 7.5, 8.5, 9.2], "bonds_at_the_saddle": "C–H 1.75 Å", "log10_prefactor": 14.0}, {"step": "CH2CHCH* → CHCHCH* + H*", "times": "2", "rev-vdW-DF2": [-0.13, 0.45, 9.5, 10.1, 10.6], "r²SCAN+rVV10": [-0.06, 0.5, 8.9, 9.7, 10.3], "optB88-vdW": [-0.11, 0.49, 9.0, 9.8, 10.3], "RPBE": [-0.05, 0.51, 8.8, 9.6, 10.2], "bonds_at_the_saddle": "C–H 1.70 Å", "log10_prefactor": 14.1}, {"step": "CHCHCH* → C2H2* + CH*", "times": "2", "rev-vdW-DF2": [-0.28, 0.75, 5.2, 6.6, 7.6], "r²SCAN+rVV10": [-0.17, 0.81, 4.7, 6.1, 7.1], "optB88-vdW": [-0.23, 0.83, 4.5, 6.0, 7.0], "RPBE": [-0.25, 0.81, 4.7, 6.1, 7.2], "bonds_at_the_saddle": "C–C 1.98 Å", "log10_prefactor": 13.2}, {"step": "2 CH* → C2H2*", "rev-vdW-DF2": [-0.32, 0.75, 5.0, 6.5, 7.4], "r²SCAN+rVV10": [-0.52, 0.66, 6.0, 7.3, 8.1], "optB88-vdW": [-0.28, 0.78, 4.6, 6.1, 7.2], "RPBE": [-0.31, 0.78, 4.7, 6.2, 7.2], "bonds_at_the_saddle": "C–C 1.90 Å", "log10_prefactor": 13.0}, {"step": "C2H2* → CHC* + H*", "times": "3", "rev-vdW-DF2": [0.31, 1.13, 2.9, 4.8, 6.1], "r²SCAN+rVV10": [0.29, 1.13, 2.9, 4.8, 6.2], "optB88-vdW": [0.34, 1.17, 2.4, 4.4, 5.8], "RPBE": [0.39, 1.24, 1.7, 3.9, 5.3], "bonds_at_the_saddle": "C–H 1.77 Å", "log10_prefactor": 14.7}, {"step": "2 H* → H2*, with no saddle by assumption", "times": "7/2", "note": "Many starts of H2* fell apart as they relaxed on the learned potential PET-MAD, so the simulation lets it split and rejoin with no saddle, beside any path that has one. DFT didn't test that.", "reaction_energy_eV": {"rev-vdW-DF2": 0.82, "r²SCAN+rVV10": 0.85, "optB88-vdW": 0.79, "RPBE": 0.76}}, {"step": "H2* → H2(g)", "times": "7/2", "rev-vdW-DF2": [0.26, 0.26, 11.8, 12.2, 12.4], "r²SCAN+rVV10": [0.35, 0.35, 10.9, 11.4, 11.7], "optB88-vdW": [0.2, 0.2, 12.5, 12.7, 12.9], "RPBE": [0.0, 0.0, 13.0, 13.1, 13.1], "log10_prefactor": 14.4}, {"step": "Ni* → Ni(s)", "reaction_energy_eV": {"rev-vdW-DF2": -1.17, "r²SCAN+rVV10": -1.26, "optB88-vdW": -1.11, "RPBE": -1.05}}]}, {"dose": "H2", "sum": "21/2 H2(g) + 3 CHC* → 6 CH4(g)", "steps": [{"step": "H2(g) → H2*", "times": "21/2", "rev-vdW-DF2": [-0.26, 0.0, 5.8, 5.7, 5.7], "r²SCAN+rVV10": [-0.35, 0.0, 5.8, 5.7, 5.7], "optB88-vdW": [-0.2, 0.0, 5.8, 5.7, 5.7], "RPBE": [0.0, 0.0, 4.2, 4.4, 4.5]}, {"step": "H2* → 2 H*, with no saddle by assumption", "times": "21/2", "note": "Many starts of H2* fell apart as they relaxed on the learned potential PET-MAD, so the simulation lets it split and rejoin with no saddle, beside any path that has one. DFT didn't test that.", "reaction_energy_eV": {"rev-vdW-DF2": -0.82, "r²SCAN+rVV10": -0.85, "optB88-vdW": -0.79, "RPBE": -0.76}}, {"step": "CHC* + H* → C2H2*", "times": "3", "rev-vdW-DF2": [-0.31, 0.82, 5.1, 6.6, 7.7], "r²SCAN+rVV10": [-0.29, 0.84, 4.9, 6.5, 7.6], "optB88-vdW": [-0.34, 0.83, 4.9, 6.5, 7.6], "RPBE": [-0.39, 0.85, 4.8, 6.3, 7.5], "bonds_at_the_saddle": "C–H 1.77 Å", "log10_prefactor": 13.8}, {"step": "C2H2* → 2 CH*", "times": "3", "rev-vdW-DF2": [0.32, 1.07, 2.0, 4.0, 5.3], "r²SCAN+rVV10": [0.52, 1.18, 0.8, 2.9, 4.4], "optB88-vdW": [0.28, 1.07, 2.0, 4.0, 5.3], "RPBE": [0.31, 1.09, 1.8, 3.8, 5.2], "bonds_at_the_saddle": "C–C 1.90 Å", "log10_prefactor": 13.3}, {"step": "CH* + H* → CH2*", "times": "6", "rev-vdW-DF2": [0.38, 0.66, 6.4, 7.7, 8.6], "r²SCAN+rVV10": [0.29, 0.65, 6.6, 7.9, 8.7], "optB88-vdW": [0.36, 0.67, 6.3, 7.6, 8.5], "RPBE": [0.33, 0.65, 6.6, 7.9, 8.7], "bonds_at_the_saddle": "C–H 1.67 Å", "log10_prefactor": 13.6}, {"step": "CH2* + H* → CH3*", "times": "6", "rev-vdW-DF2": [-0.02, 0.63, 6.8, 8.0, 8.9], "r²SCAN+rVV10": [-0.12, 0.62, 6.9, 8.1, 8.9], "optB88-vdW": [-0.07, 0.63, 6.8, 8.0, 8.9], "RPBE": [-0.12, 0.61, 7.0, 8.2, 9.0], "bonds_at_the_saddle": "C–H 1.74 Å", "log10_prefactor": 13.5}, {"step": "CH3* + H* → CH4*", "times": "6", "rev-vdW-DF2": [0.14, 0.92, 4.3, 6.1, 7.4], "r²SCAN+rVV10": [0.25, 1.09, 2.4, 4.6, 6.1], "optB88-vdW": [-0.02, 0.85, 5.0, 6.7, 7.9], "RPBE": [-0.42, 0.72, 6.4, 7.8, 8.9], "bonds_at_the_saddle": "C–H 1.56 Å", "log10_prefactor": 14.1}, {"step": "CH4* → CH4(g)", "times": "6", "rev-vdW-DF2": [0.13, 0.13, 11.5, 11.5, 11.5], "r²SCAN+rVV10": [0.16, 0.16, 11.1, 11.2, 11.3], "optB88-vdW": [0.17, 0.17, 11.0, 11.1, 11.2], "RPBE": [-0.08, 0.0, 13.0, 13.1, 13.0], "log10_prefactor": 12.7}]}]}, "competing_reactions": {"fastest_steps_of_each_reactant_and_ligand": {"Ni(CH2CHCH2)2*": [{"step": "Ni(CH2CHCH2)2* → Ni(CH2CHCH2)* + CH2CHCH2*", "values": "as above"}, {"step": "Ni(CH2CHCH2)2* → Ni(CH2CHCH2)(CH2CHCH)* + H*", "rev-vdW-DF2": [-0.48, 0.53, 8.9, 9.7, 10.3], "r²SCAN+rVV10": [-0.52, 0.54, 8.9, 9.7, 10.3], "optB88-vdW": [-0.47, 0.57, 8.6, 9.4, 10.0], "RPBE": [-0.61, 0.6, 8.2, 9.2, 9.8], "bonds_at_the_saddle": "C–H 1.74 Å", "log10_prefactor": 14.4}, {"step": "Ni(CH2CHCH2)2* + H* → Ni(CH2CHCH2)* + CH3CHCH2*", "note": "Its top is the highest of several saddles.", "rev-vdW-DF2": [0.09, 1.1, 1.6, 3.6, 5.1], "r²SCAN+rVV10": [0.2, 1.1, 1.6, 3.7, 5.2], "optB88-vdW": [-0.09, 1.1, 1.6, 3.7, 5.2], "RPBE": [-0.59, 1.1, 1.6, 3.7, 5.2], "bonds_at_the_saddle": "Ni–C 2.07 Å, C–H 1.51 Å", "log10_prefactor": 13.4}, {"step": "Ni(CH2CHCH2)2* → Ni(CH2CHCH2)2(g)", "rev-vdW-DF2": [2.07, 2.07, -4.6, -0.7, 2.0], "r²SCAN+rVV10": [2.34, 2.34, -7.5, -3.1, 0.0], "optB88-vdW": [1.94, 1.94, -3.2, 0.5, 3.0], "RPBE": [0.03, 0.03, 13.0, 13.1, 13.1], "log10_prefactor": 17.6}], "NH3*": [{"step": "NH3* → NH3(g)", "rev-vdW-DF2": [0.98, 0.98, 5.8, 7.3, 8.4], "r²SCAN+rVV10": [1.05, 1.05, 5.0, 6.7, 7.9], "optB88-vdW": [0.99, 0.99, 5.7, 7.3, 8.4], "RPBE": [0.47, 0.47, 11.1, 11.8, 12.2], "log10_prefactor": 15.9}, {"step": "NH3* + N* → NH2* + NH*", "rev-vdW-DF2": [-0.27, 0.93, 3.7, 5.1, 6.2], "r²SCAN+rVV10": [-0.42, 0.9, 4.0, 5.3, 6.3], "optB88-vdW": [-0.25, 0.94, 3.6, 5.1, 6.1], "RPBE": [-0.13, 0.98, 3.1, 4.7, 5.7], "bonds_at_the_saddle": "N–H 1.16 Å, N–H 1.55 Å", "log10_prefactor": 13.3}, {"step": "NH3* + NH* → 2 NH2*", "rev-vdW-DF2": [0.4, 1.18, 1.1, 3.0, 4.4], "r²SCAN+rVV10": [0.25, 1.05, 2.5, 4.2, 5.4], "optB88-vdW": [0.39, 1.19, 1.1, 3.0, 4.4], "RPBE": [0.45, 1.22, 0.8, 2.7, 4.1], "bonds_at_the_saddle": "N–H 1.16 Å, H–N 1.51 Å", "log10_prefactor": 13.4}, {"step": "NH3* → NH2* + H*", "rev-vdW-DF2": [0.02, 1.26, 0.5, 2.5, 4.0], "r²SCAN+rVV10": [-0.06, 1.28, 0.3, 2.4, 3.9], "optB88-vdW": [0.07, 1.32, -0.2, 2.0, 3.5], "RPBE": [0.22, 1.45, -1.5, 0.9, 2.6], "bonds_at_the_saddle": "N–H 1.50 Å", "log10_prefactor": 13.6}], "H2*": [{"step": "H2* → 2 H*", "rev-vdW-DF2": [-0.82, 0.07, 13.0, 13.1, 13.1], "r²SCAN+rVV10": [-0.85, 0.07, 13.0, 13.1, 13.1], "optB88-vdW": [-0.79, 0.1, 12.8, 12.9, 12.9], "RPBE": [-0.76, 0.09, 12.9, 13.0, 13.0], "bonds_at_the_saddle": "H–H 1.13 Å", "log10_prefactor": 13.7}, {"step": "H2* → H2(g)", "values": "as above"}], "CH2CHCH2*": [{"step": "CH2CHCH2* → CH2CHCH* + H*", "values": "as above"}]}, "the_precursor_alone": {"about": "One dose and purge of the precursor on the clean face at 400 °C, in rev-vdW-DF2's simulation.", "gases_given_off_less_taken_up_per_nm2": {"C2H2(g)": 24, "H2(g)": 24, "Ni(CH2CHCH2)2(g)": -9.5}, "left_on_each_nm2": {"C2*": 4.7, "C*": 0.093}, "one_of_its_routes": "Ni(CH2CHCH2)2(g) → Ni(s) + 3 C2H2(g) + 2 H2(g)", "steps": [{"step": "Ni(CH2CHCH2)2(g) → Ni(CH2CHCH2)2*", "values": "as above"}, {"step": "Ni(CH2CHCH2)2* → Ni(CH2CHCH2)(CH2CHCH)* + H*", "values": "as above"}, {"step": "Ni(CH2CHCH2)(CH2CHCH)* → Ni(CH2CHCH2)* + CH2CHCH*", "rev-vdW-DF2": [0.31, 0.48, 7.5, 8.3, 8.9], "r²SCAN+rVV10": [0.43, 0.43, 8.3, 8.9, 9.4], "optB88-vdW": [0.3, 0.52, 7.1, 7.9, 8.6], "RPBE": [0.16, 0.76, 4.6, 5.9, 6.8], "bonds_at_the_saddle": "Ni–C 3.12 Å", "log10_prefactor": 12.5}, {"step": "Ni(CH2CHCH2)* → Ni* + CH2CHCH2*", "values": "as above"}, {"step": "CH2CHCH2* → CH2CHCH* + H*", "values": "as above"}, {"step": "CH2CHCH* → CHCHCH* + H*", "times": "2", "values": "as above"}, {"step": "CHCHCH* → C2H2* + CH*", "times": "2", "values": "as above"}, {"step": "2 CH* → C2H2*", "values": "as above"}, {"step": "C2H2* → C2H2(g)", "times": "3", "rev-vdW-DF2": [2.83, 2.83, -12.8, -7.6, -4.0], "r²SCAN+rVV10": [2.99, 2.99, -14.6, -9.1, -5.3], "optB88-vdW": [2.65, 2.65, -10.9, -6.1, -2.7], "RPBE": [1.99, 1.99, -3.9, -0.3, 2.2], "log10_prefactor": 17.2}, {"step": "2 H* → H2*, with no saddle by assumption", "times": "2", "values": "as above"}, {"step": "H2* → H2(g)", "times": "2", "values": "as above"}, {"step": "Ni* → Ni(s)", "values": "as above"}]}, "by_thermodynamics": {"about": "Each reactant's most favourable overall reaction by itself or with the film, whatever its rate, among the calculated solids and this network's gases, by rev-vdW-DF2's free energy at 300 °C.", "Ni(CH2CHCH2)2": {"reaction": "Ni(CH2CHCH2)2(g) → Ni(s) + 7/2 C(s) + 5/2 CH4(g)", "electronic energy, and free energy at 200, 300 and 400 °C with each gas at 1 bar, in eV": {"rev-vdW-DF2": [-3.86, -4.63, -4.77, -4.91], "r²SCAN+rVV10": [-4.01, -4.77, -4.92, -5.06], "optB88-vdW": [-3.89, -4.66, -4.8, -4.94], "RPBE": [-3.27, -4.04, -4.18, -4.32]}, "agreement": "The functionals agree on the sign at 300 °C, where they differ by up to 0.74 eV, or 16% of its mean size."}, "NH3": {"reaction": "NH3(g) → 3/2 H2(g) + 1/2 N2(g)", "electronic energy, and free energy at 200, 300 and 400 °C with each gas at 1 bar, in eV": {"rev-vdW-DF2": [0.84, -0.01, -0.12, -0.24], "r²SCAN+rVV10": [0.99, 0.14, 0.03, -0.09], "optB88-vdW": [0.77, -0.08, -0.19, -0.31], "RPBE": [0.8, -0.05, -0.16, -0.28]}, "agreement": "The functionals disagree on the sign at 300 °C, where they differ by up to 0.22 eV, or 176% of its mean size."}, "H2": "none"}, "decomposition_in_the_gas": {"method": "Single points in Gaussian bases in our DFT code, on PBE0-D3(BJ) structures, for the single steps that a search with the learned potential OrbMol-v2 found likeliest. Saddles have transition-state theory's rates, and bonds that break without one a ceiling, from rejoining at every collision. The rates are for 10 Pa of the vapour in 100 Pa of N2, and are forward ones alone, so less is lost where the products rejoin. Surfaces, chains and routes of several steps aren't counted, and can be far faster. Against 5 measured rates of silanes' and aluminium alkyls' eliminations at high pressure, the rates were off by a mean factor of 18.1 in ωB97M-V, 19.8 in PBE0-D3(BJ) and 86.0 in r²SCAN-D4. As free-energy barriers, in ωB97M-V, 8 differences between them of over 0.2 eV (0.68 on average) were 29% off, and 100% had the right sign. So ωB97M-V missed our pass mark (tenfold, with differences under 50% off and 85% right in sign). No transition metal's rate was checked, nor the slowing at low pressure. These rates aren't in the simulation.", "Ni(CH2CHCH2)2": {"fastest_at_400_°C": "Ni(CH2CHCH2)2 → Ni + CH2CHCH2CH2CHCH2", "doubts": ["Some of these results are doubtful; see the notes after them."], "log10 of a ceiling on the calculated channels' forward rate per second at 200, 300 and 400 °C": {"ωB97M-V": [-9.1, -4.5, -1.2], "PBE0-D3(BJ)": [-11.0, -6.0, -2.5], "r²SCAN-D4": [-18.6, -11.8, -7.0], "ωB97M(2)": [-25.7, -17.7, -12.1], "CCSD(T)": [-18.4, -12.1, -7.7]}, "notes_on_the_results": {"doubts": ["The fastest channel, Ni(CH2CHCH2)2 → Ni + CH2CHCH2CH2CHCH2, needs a change of spin, so its real rate may be lower by many powers of ten.", "ωB97M-V's energy of Ni(CH2CHCH2)2 → Ni + CH2CHCH2CH2CHCH2 is 84 kJ/mol below CCSD(T)'s 334 (both electronic), so the main value is unsure.", "The energy of Ni(CH2CHCH2)2 → Ni + CH2CHCH2CH2CHCH2 by ωB97M(2) lies 66 kJ/mol outside the other functionals' 250 to 357 (all electronic). Either side may be wrong."]}}, "NH3": {"fastest_at_400_°C": "NH3 → NH2 + H", "log10 of a ceiling on the calculated channels' forward rate per second at 200, 300 and 400 °C": {"ωB97M-V": [-38.2, -29.6, -23.6], "PBE0-D3(BJ)": [-36.8, -28.6, -22.7], "r²SCAN-D4": [-36.3, -28.1, -22.3], "ωB97M(2)": [-38.4, -29.8, -23.8], "CCSD(T)": [-37.9, -29.4, -23.5]}}, "H2": {"fastest_at_400_°C": "H2 → 2 H", "log10 of a ceiling on the calculated channels' forward rate per second at 200, 300 and 400 °C": {"ωB97M-V": [-39.8, -31.6, -25.8], "PBE0-D3(BJ)": [-38.0, -30.1, -24.5], "r²SCAN-D4": [-39.4, -31.3, -25.6], "ωB97M(2)": [-39.8, -31.6, -25.8], "CCSD(T)": [-40.2, -31.9, -26.1]}}}}, "simulated_growth": {"about": "Simulated every 25 °C. Growth is the metal's atoms a nm² in the last cycle, and counts from 0.15. It's unlimited, as in chemical vapour deposition, if it's over 30 or if a dose of the precursor by itself still deposits over a quarter as much after 200 to 1,900 s of it, on the shared steps, which lack any traps or routes that this cycle's add. That deposit may then still be changing, by tenfold or more. What one reactant deposits otherwise is named at about that share, and etching is a net loss of the metal. Such rates assume an endless supply of gas. Self-limited growth needn't be saturated, since the cycle may clear the residues that stop a reactant by itself. A window is where growth is self-limited, the metal's share of the deposit is within 9 at.% of the film's, the precursor doesn't go on depositing with its residues, and no foreign solid is named. One is named only if it's favoured at the end of every dose (in unlimited growth, of the precursor's), among the elements and the incomplete set of compounds, nearly all binary, that were calculated. The face also has to hold over one atom a nm² of each of its foreign elements, even if only in whole ligands, so a solid may be favoured within a window too. Of several, the one that gains most for each of its atoms is named, though another may be more stable. Wherever growth passed those tests as self-limited, up to five cycles were also run with the precursor's dose 100 times as long, and likewise with that of any co-reactant with Al or Zn. The precursor's part of a deposit is its metal, and that co-reactant's is all the rest. Unless that part was then under 4.5 atoms a nm², or under 7.5 times the usual growth, whole runs followed with the dose 10 and 100 times as long, and one that swings gives its mean. A rise from one length to the next is steep if each usual dose's length adds over 0.15 atoms a nm², and over a quarter of the usual growth. Growth doesn't count as self-limited where that part passes 45 atoms a nm² (80 for the precursor on a metal, with a co-reactant of Si or B, or with one of Al or Zn where the precursor alone deposits under 0.15) with or after a steep rise, even if it then levels off. Where the hundredfold dose gave under 45, but over 13.5 and over 22.5 times the usual growth, a dose 1,000 times as long was run too, which counts only if its own rise is steep. All those runs start from the clean face, which a longer dose can poison sooner, so a rise can be missed. The amounts are given up to 400 °C, and not for the further runs. All four functionals put every checked deposition from a halide, a carbonyl or RuO4 too far uphill, by about half of its enthalpy's mean size, so a lack of growth, or etching, may be false even where they agree.", "doubt": "The precursor's carbon has no sink in the model's main runs, so any that stays shuts the face, and limits the growth by assumption. A lack of deposition by the precursor alone, or a window's upper end, is therefore no sign that it's stable. In the other limit, if its carbon can also become graphite with no barrier, which may be too easy, the precursor alone first goes on depositing at 150 °C in rev-vdW-DF2. Only bare C atoms and chains become graphite, so any other fragments can jam the face, and delay that by over 100 K. Near or below the simulated amounts of N*, DFT's layers rebuild the face or react, so their saturation is unsure, and a real face may go on reacting.", "rev-vdW-DF2": {"outcomes": {"50 to 100 °C": "no growth of Ni, with solid C favoured", "125 °C": "self-limited growth, with solid C favoured", "150 to 225 °C": "self-limited growth", "250 °C": "growth; the deposit rises steeply with a longer dose of Ni(CH2CHCH2)2, to several layers", "275 to 400 °C": "unlimited growth, with solid C favoured", "425 to 475 °C": "unlimited growth, with solid C favoured; the precursor by itself deposits more if its residues can form Ni3C (which is unstable to its elements at 300 °C, and so stands for an impure film)", "500 to 650 °C": "unlimited growth, with solid C favoured"}, "°C": [100, 150, 200, 250, 300, 350, 400], "Ni in a cycle": [0.12, 1.8, 1.9, 2.4, 3.6, 5.9, 9.5], "Ni from the precursor alone, with no sink for its carbon": [0, 0.011, 0.11, 0.49, 1.3, 3.2, 7.0], "Ni from the precursor alone, if its residues can form solids, and its carbon graphite, with no barrier": [0, 0.76, 9.8, 160, 1800, 14000, 76000], "atoms a nm² in a cycle with longer doses of Ni(CH2CHCH2)2": {"200 °C": {"times as long": [1, 10, 100], "Ni": [1.9, 3.0, 14]}, "225 °C": {"times as long": [1, 10, 100], "Ni": [2.1, 5.0, 35]}, "250 °C": {"times as long": [1, 10, 100], "Ni": [2.4, 8.3, 67]}}, "C left in broken ligands by its first dose": [10, 11, 9.6, 9.5, 9.5, 9.5, 9.5], "at_100_°C_where_the_cycles_give_no_growth": {"left_on_each_nm2": {"NH*": 4.7, "C2H2*": 4.3, "CHC*": 0.32, "H*": 0.29}, "most_limiting_step": "C2H2* → 2 CH*, in the dose and purge of H2. Its barrier on the bare face is 1.07 eV. Made ten times faster both ways, it raises the growth a few cycles later from 0.12 to 0.23, the most of 24 tried that pile up no residue. Over the last 20 of 200 more cycles the mean growth is 0.23 with that haste, and 0.12 without."}}, "r²SCAN+rVV10": {"outcomes": {"50 to 75 °C": "no growth of Ni", "100 °C": "no growth of Ni, with solid C favoured", "125 to 150 °C": "self-limited growth, with solid C favoured", "175 to 300 °C": "self-limited growth", "325 °C": "growth; the deposit rises steeply with a longer dose of Ni(CH2CHCH2)2, to several layers", "350 to 650 °C": "unlimited growth, with solid C favoured"}, "°C": [100, 150, 200, 250, 300, 350, 400], "Ni in a cycle": [0.12, 1.6, 1.8, 1.8, 2.3, 3.4, 4.1], "Ni from the precursor alone, with no sink for its carbon": [0, 0, 0.0081, 0.043, 0.26, 1.2, 2.2], "Ni from the precursor alone, if its residues can form solids, and its carbon graphite, with no barrier": [0, 0.62, 8.5, 140, 1700, 13000, 74000], "atoms a nm² in a cycle with longer doses of Ni(CH2CHCH2)2": {"275 °C": {"times as long": [1, 10, 100], "Ni": [1.9, 4.1, 25]}, "300 °C": {"times as long": [1, 10, 100], "Ni": [2.3, 7.3, 57]}, "325 °C": {"times as long": [1, 10, 100], "Ni": [2.9, 13, 110]}}, "C left in broken ligands by its first dose": [10, 11, 9.7, 9.5, 9.5, 9.5, 9.5], "at_100_°C_where_the_cycles_give_no_growth": {"left_on_each_nm2": {"C2H2*": 4.7, "H*": 3.7, "NH*": 3.1, "CHC*": 0.05}, "most_limiting_step": "2 CH* → C2H2*, in the dose and purge of Ni(CH2CHCH2)2. Its barrier on the bare face is 0.66 eV. Made ten times faster both ways, it raises the growth a few cycles later from 0.12 to 0.43, the most of 18 tried that pile up no residue. Over the last 20 of 200 more cycles the mean growth is 0.43 with that haste, and 0.12 without."}}, "optB88-vdW": {"outcomes": {"50 to 125 °C": "no growth of Ni, with solid C favoured", "150 to 200 °C": "self-limited growth", "225 °C": "growth; the deposit rises steeply with a longer dose of Ni(CH2CHCH2)2, to several layers", "250 to 650 °C": "unlimited growth, with solid C favoured"}, "°C": [100, 150, 200, 250, 300, 350, 400], "Ni in a cycle": [0.005, 2.0, 2.4, 4.6, 19, 51, 78], "Ni from the precursor alone, with no sink for its carbon": [0, 0.051, 0.25, 2.0, 14, 46, 75], "Ni from the precursor alone, if its residues can form solids, and its carbon graphite, with no barrier": [0.0069, 0.29, 5.3, 67, 790, 6300, 36000], "atoms a nm² in a cycle with longer doses of Ni(CH2CHCH2)2": {"200 °C": {"times as long": [1, 10, 100], "Ni": [2.4, 5.4, 36]}, "225 °C": {"times as long": [1, 10, 100], "Ni": [3.0, 12, 99]}}, "earlier_cycles_that_did_grow_where_the_last_doesn't,_if_ten_or_more": {"50 °C": 14}, "C left in broken ligands by its first dose": [13, 11, 9.5, 9.5, 9.5, 9.5, 9.5], "at_125_°C_where_the_cycles_give_no_growth": {"left_on_each_nm2": {"CH3C*": 6.3, "NH*": 4.6, "C2H2*": 0.77, "CHC*": 0.34}, "most_limiting_step": "CH2CH* + H* → C2H4*, in the dose and purge of H2. Its barrier on the bare face is 0.58 eV. Made ten times faster both ways, it raises the growth a few cycles later from 0.034 to 0.97, the most of 25 tried that pile up no residue. Over the last 20 of 200 more cycles the mean growth is 0.96 with that haste, and 0.034 without."}}, "RPBE": {"outcomes": {"50 to 575 °C": "no growth of Ni", "600 to 625 °C": "unlimited growth", "650 °C": "unlimited growth, with solid C favoured"}, "°C": [100, 150, 200, 250, 300, 350, 400], "Ni in a cycle": [0, 0, 0.0061, 0.011, 0.019, 0.03, 0.045], "Ni from the precursor alone, with no sink for its carbon": [0, 0, 0, 0, 0.0069, 0.012, 0.02], "Ni from the precursor alone, if its residues can form solids, and its carbon graphite, with no barrier": [0, 0, 0.0061, 0.011, 0.019, 0.031, 0.047], "C left in broken ligands by its first dose": [0.0079, 0.019, 0.036, 0.067, 0.11, 0.18, 0.27], "at_400_°C_where_the_cycles_give_no_growth": {"left_on_each_nm2": {}, "most_limiting_step": "Ni(CH2CHCH2)2* → Ni(CH2CHCH2)* + CH2CHCH2*, in the dose and purge of Ni(CH2CHCH2)2. Its barrier on the bare face is 0.33 eV. Made ten times faster both ways, it raises the growth a few cycles later from 0.045 to 0.31, the most of 25 tried that pile up no residue. Over the last 20 of 200 more cycles the mean growth is 0.31 with that haste, and 0.045 without."}}, "rev-vdW-DF2, if every adsorbate crowds every other": {"50 to 125 °C": "no growth of Ni, with solid C favoured", "150 °C": "self-limited growth, with solid C favoured", "175 to 225 °C": "self-limited growth", "250 to 650 °C": "unlimited growth, with solid C favoured"}}, "one_simulated_cycle": {"about": "Cycle 3 of rev-vdW-DF2's simulation at 200 °C, on each nm². Only the largest amounts are given.", "doses": [{"dose": "Ni(CH2CHCH2)2", "gases_given_off_less_taken_up": {"H2(g)": 5.8, "Ni(CH2CHCH2)2(g)": -1.9, "C2H2(g)": 0.75, "CH3CHCH2(g)": 0.0095}, "left_after_its_purge": {"N*": 4.3, "CHC*": 4.1, "C2H2*": 0.49, "NH*": 0.2, "C2*": 0.19}}, {"dose": "NH3", "gases_given_off_less_taken_up": {"H2(g)": 7.9, "NH3(g)": -5.1, "N2(g)": 0.12, "C2H2(g)": 0.0097, "HCN(g)": 0.0089}, "left_after_its_purge": {"N*": 9.3, "CHC*": 4.1, "C2*": 0.32, "C2H2*": 0.3, "NH*": 0.052}}, {"dose": "H2", "gases_given_off_less_taken_up": {"H2(g)": -22, "CH4(g)": 7.1, "NH3(g)": 4.8, "C2H4(g)": 1.2, "CH3CHCH2(g)": 0.036}, "left_after_its_purge": {"N*": 4.5, "NH*": 0.087}}]}, "simulated_window_up_to_400_°C": {"rev-vdW-DF2": "150 to 225 °C", "r²SCAN+rVV10": "175 to 300 °C", "optB88-vdW": "150 to 200 °C", "RPBE": "none", "agreement": "The functionals disagree on whether there is one.", "rev-vdW-DF2, if every adsorbate crowds every other": "175 to 225 °C", "what the precursor's own deposition leaves of each window if its carbon can also become graphite with no barrier": {"rev-vdW-DF2": "none", "r²SCAN+rVV10": "none", "optB88-vdW": "150 °C"}, "caveat": "Within rev-vdW-DF2's window, a long dose of the precursor by itself favours solid C. It might go on decomposing on that solid, which the model can't show, so a real window may end far lower.", "solids_within_a_cycle": "At 200 °C rev-vdW-DF2 favours solid C after Ni(CH2CHCH2)2, by 1.19 eV an atom; and C after NH3, by 1.11 eV an atom. The model keeps such atoms on top, for another dose to remove, so a real film may be less pure, or that solid.", "self-limited growth, without the window's other conditions": {"rev-vdW-DF2": "125 to 225 °C", "r²SCAN+rVV10": "125 to 300 °C", "optB88-vdW": "150 to 200 °C", "RPBE": "none"}}}